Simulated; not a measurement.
{"formula": "YNbO4", "space_group": "C2/c", "property": "orbital make-up of the electronic states", "method": {"name": "r²SCAN, with Löwdin's projections of the states", "program": "our DFT code", "known_error": "In our tests on 61 crystals, our DFT code and VASP agreed within 0.05 eV on a centre and 1 point on a share nine times in ten, but another choice of orbitals often changes a share by 10 to 60% of itself, and typically moves a centre by 0.1 eV, or by 0.3 for an early metal's d and 0.7 for a metal's p."}, "notes": ["Our DFT code projects the states on free atoms' orbitals, made orthogonal by Löwdin's method, and our own script averages over energy, so counts and shares are approximate.", "A shell's centre is the mean energy of the middle 80% of its filled states, over all its element's atoms, and its marks are the means around their 10% and 90% points. Its count includes its share of the bonds, so a formally empty shell has one too.", "What a shell has below the lowest energy that is counted, as in the 2s bands of N, O and F, is left out, so its count can be short.", "Energies are from the valence-band top, and states are counted down to −12 eV. A shell may have gaps between its marks, so its centre is a mean and needn't be a level. Weight in a distant band can pull a mark far out, and the centre too.", "The shares of the highest filled and the lowest empty state are means over any states that are degenerate with them. Those within 0.3 eV can differ, since a flatter band nearby can outweigh that state.", "The rest of the states lies in shells that aren't named, such as most elements' outer s, or in no orbital, as between the atoms. Most metals' empty p shells aren't projected on, so their neighbours' counts and shares take in part of that weight.", "The d shell of Y is wide enough to take in part of the neighbours' states, so its weight in the filled states can be too high.", "The remaining notes are on the crystal's structure and ground state.", "In a wide-gap oxide of Ti, V, Nb, Ta, Mo or W, the gap in r²SCAN is typically 0 to 15% below the measured edge of absorption, by our tests."], "values": {"filled_shells": {"Y 4d": {"electrons_per_atom": 1.1, "centre_eV": -2.85, "lower_mark_eV": -4.3, "upper_mark_eV": -1.0}, "Nb 4d": {"electrons_per_atom": 2.6, "centre_eV": -3.42, "lower_mark_eV": -4.4, "upper_mark_eV": -1.8}, "O 2p": {"electrons_per_atom": 4.9, "centre_eV": -2.11, "lower_mark_eV": -4.1, "upper_mark_eV": -0.5}}, "shares_within_0.3_eV_of_the_valence_band_top_percent": {"O 2p": 96, "Y 4d": 1, "Nb 4d": 1, "the rest": 2}, "shares_within_0.3_eV_of_the_conduction_band_bottom_percent": {"Nb 4d": 69, "O 2p": 16, "Y 4d": 10, "the rest": 4}, "shares_of_the_highest_filled_state_percent": {"O 2p": 98, "Y 4d": 1, "the rest": 2}, "shares_of_the_lowest_empty_state_percent": {"Nb 4d": 72, "Y 4d": 13, "O 2p": 13, "the rest": 2}}, "structure": {"cell": {"a": 7.084, "b": 10.985, "c": 5.093, "beta": 131.81}, "sites": [["Y", "4e", 0, 0.1285, 0.25], ["Nb", "4e", 0, 0.6081, 0.25], ["O", "8f", 0.1604, 0.2896, 0.6617], ["O", "8f", 0.2469, 0.4675, 0.2017]], "relaxed_in": "r²SCAN", "starting_structure": "a measured one from the Crystallography Open Database"}, "ground_state": {"method": "r²SCAN", "program": "our DFT code", "energy_above_hull_meV_per_atom": 0, "magnetic_order": "none"}, "run_times": {"this_property": ["Our DFT code, r²SCAN single point with density of states (12 atoms, 6×6×6 k-mesh, 12×12×12 k-mesh for the density of states): 16 s on 16 vCPUs (AMD EPYC)."]}}